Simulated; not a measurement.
{"formula": "Na3GaB4O9", "space_group": "P2_1/m", "property": "effective masses", "method": {"name": "r²SCAN without spin–orbit coupling or phonons, as the bare bands' conductivity masses, averaged over each edge's carriers at 300 K", "program": "The DFT code and BoltzTraP2 26.3.1", "known_error": "We have no test on bands as narrow as its holes', whose masses depend strongly on the functional, and whose real carriers often hop as small polarons, while in our tests the electrons' masses of 12 semiconductors were 8% off HSE06's."}, "notes": ["A carrier's mass is the harmonic mean over directions.", "The distance to the next band is the least at one k-point, among the states within 0.1 eV of the edge.", "Values are capped at 50 mₑ. A heavier mass is only rough, and the interpolation's noise can make it far too light.", "The remaining notes are on the crystal's structure and ground state.", "The gap in r²SCAN is typically 20 to 30% too narrow, by our tests."], "structure": {"cell": {"a": 6.216, "b": 8.688, "c": 6.794, "beta": 99.28}, "sites": [["Na", "2e", 0.0767, 0.25, 0.0045], ["Na", "4f", 0.2477, 0.5332, 0.3231], ["Ga", "2e", 0.2925, 0.25, 0.6343], ["B", "2e", 0.484, 0.25, 0.2798], ["B", "2e", 0.6229, 0.25, 0.9719], ["B", "4f", 0.2541, 0.5446, 0.7804], ["O", "2e", 0.2824, 0.25, 0.3635], ["O", "2e", 0.4335, 0.25, 0.0656], ["O", "2e", 0.576, 0.25, 0.7586], ["O", "4f", 0.137, 0.0867, 0.72], ["O", "4f", 0.2346, 0.6106, 0.9602], ["O", "4f", 0.3839, 0.6081, 0.6553]], "relaxed_in": "r²SCAN", "starting_structure": "a measured one from the Crystallography Open Database"}, "values": {"electron_mass_mₑ": 0.6, "electron_masses_by_direction_mₑ": {"at 13° from [101]": 0.56, "along b": 0.57, "at 8° from [10−1]": 0.69}, "electron_density_of_states_mass_mₑ": 0.59, "effective_density_of_conduction_states_at_300_K_per_cm3": 1.1e+19, "conduction_bottom_at": "Γ", "distance_to_the_next_conduction_band_eV": 1.45, "hole_mass_mₑ": 6.3, "hole_masses_by_direction_mₑ": {"along b": 2.4, "at 7° from a": 26, "at 7° from the normal to the ab plane": "over 50"}, "hole_density_of_states_mass_mₑ": 8.5, "effective_density_of_valence_states_at_300_K_per_cm3": 6.2e+20, "valence_top_at": "Γ", "distance_to_the_next_valence_band_eV": 0.06}, "ground_state": {"method": "r²SCAN", "program": "dft", "energy_above_hull_meV_per_atom": 0, "magnetic_order": "none"}, "notes_on_the_results": {"notes": ["Holes, whose edge lies at Γ: 2.38 mₑ along b, 26.2 at 7° from a and 60 at 7° from the normal to the ab plane, with a harmonic mean of 6.32. Their density-of-states mass, with all bands and valleys, is 8.45 mₑ. At the edge's own wavevector, the next band lies 0.15 eV lower. Among the states within 0.1 eV of the edge, that vertical distance falls to about 0.06 eV."]}, "run_times": {"this_property": ["r²SCAN single point with band energies, 5 runs (34 atoms, 36 k-points): from 10 s (bands at 52 k-points) to 36 s (bands at 279 k-points) on 16 vCPUs (AMD EPYC), summing to 2.1 min.", "BoltzTraP2, band interpolation and Boltzmann transport (34 atoms, 5 bands, 448 irreducible k-points): 7 s on 4 vCPUs (AMD EPYC).", "Together these used 34 vCPU-minutes."]}}